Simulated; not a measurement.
{"formula": "SrSnF4", "space_group": "P4/nmm", "property": "Seebeck coefficient against doping and temperature", "of": {"carriers": "holes"}, "method": {"name": "Boltzmann equation at a constant relaxation time, on r²SCAN's bands with spin–orbit coupling and without rVV10", "program": "The DFT code and BoltzTraP2 26.3.1", "known_error": "In our only tests with gaps over 1 eV in r²SCAN, on three oxides and TiCoSb, whose gaps reach 2.2 eV, it fell short of all 14 measured coefficients, typically by a third. Our checks add no k-points between the lines that a note describes, so a value can occasionally be off by several times what they show, above all where many bands cross near an edge, as in a supercell."}, "notes": ["Each mass is that of one parabolic band with as many holes and the same conductivity or Seebeck coefficient.", "The values without an axis are for grains of all orientations side by side.", "While one sign of carrier conducts, the coefficient depends on how the relaxation time changes with energy, and not on its length. The second set of values has scattering in proportion to the density of states, which in doped crystals missed measurements by more, nearly always falling short, and sometimes had the wrong sign.", "Doping only moves the Fermi level in the static crystal's bands, which is crude at 10²¹ per cm³. Phonon drag and polarons are left out, and whether the crystal can be so doped or so heated isn't calculated.", "The remaining notes are on the crystal's structure and ground state.", "The gap of a halide in r²SCAN+rVV10 is typically 25 to 35% too narrow, by our tests."], "caution": "Some of these results are doubtful; see the notes after them.", "values": {"net_doping_per_cm3": [1e+18, 1e+19, 1e+20, 1e+21], "seebeck_coefficient_microvolt_per_K": {"300 K": [745, 546, 348, 153], "600 K": [797, 598, 400, 200], "900 K": [821, 623, 424, 224]}, "seebeck_coefficient_with_scattering_by_density_of_states_microvolt_per_K": {"300 K": [739, 540, 344, 162], "600 K": [819, 620, 422, 227], "900 K": [851, 653, 454, 256]}, "seebeck_coefficient_by_axis_microvolt_per_K": {"a": {"300 K": [744, 546, 348, 153], "600 K": [798, 599, 401, 201], "900 K": [823, 624, 426, 226]}, "c": {"300 K": [756, 558, 360, 160], "600 K": [774, 575, 376, 167], "900 K": [775, 576, 377, 168]}}, "conductivity_over_relaxation_time_1e18_per_ohm_m_s": {"300 K": [0.0098, 0.098, 0.97, 9.2], "600 K": [0.0087, 0.087, 0.86, 8.3], "900 K": [0.0081, 0.081, 0.8, 7.9]}, "conductivity_over_relaxation_time_by_axis_1e18_per_ohm_m_s": {"a": {"300 K": [0.014, 0.14, 1.4, 13], "600 K": [0.012, 0.12, 1.2, 12], "900 K": [0.012, 0.12, 1.2, 11]}, "c": {"300 K": [0.0011, 0.011, 0.11, 1.2], "600 K": [0.00098, 0.0098, 0.098, 0.92], "900 K": [0.00077, 0.0077, 0.077, 0.7]}}, "fermi_level_below_the_valence_band_top_eV": {"300 K": [-0.17, -0.11, -0.05, 0.03], "600 K": [-0.38, -0.26, -0.14, -0.01], "900 K": [-0.6, -0.42, -0.24, -0.05]}, "conductivity_mass_in_electron_masses": {"300 K": [2.9, 2.9, 2.9, 3.1], "600 K": [3.3, 3.3, 3.3, 3.4], "900 K": [3.5, 3.5, 3.5, 3.6]}, "seebeck_mass_in_electron_masses": {"300 K": [7.0, 7.0, 6.9, 6.3], "600 K": [5.2, 5.2, 5.2, 4.8], "900 K": [4.2, 4.2, 4.2, 3.9]}, "highest_power_factor_over_relaxation_time_1e10_W_per_m_K2_s": {"300 K": 22, "600 K": 33, "900 K": 39}, "doping_at_that_power_factor_per_cm3": {"300 K": 8e+20, "600 K": 1e+21, "900 K": 1e+21}, "seebeck_coefficient_at_that_power_factor_microvolt_per_K": {"300 K": 176, "600 K": 200, "900 K": 224}, "gap_of_these_bands_eV": 3.71}, "structure": {"origin_choice": 2, "cell": {"a": 4.232, "c": 10.268}, "sites": [["Sr", "2c", 0.25, 0.25, 0.1224], ["Sn", "2c", 0.25, 0.25, 0.628], ["F", "2a", 0.75, 0.25, 0], ["F", "2c", 0.25, 0.25, 0.8291], ["F", "4f", 0.75, 0.25, 0.303]], "relaxed_in": "r²SCAN+rVV10", "starting_structure": "a calculated one from the Materials Cloud three-dimensional crystals database, as copied in the data set Massive Atomic Diversity"}, "ground_state": {"method": "r²SCAN+rVV10", "program": "dft", "energy_above_hull_meV_per_atom": 15, "magnetic_order": "none"}, "notes_on_the_results": {"notes": ["The bands have a gap of 3.71 eV, against a gap of 3.72 eV without spin–orbit coupling.", "Within 0.3 eV of their top, the valence bands have maxima at a point near k = (0.2, 0.2, 0) (4 valleys) and at M (one valley, 0.28 eV lower). Here k is in the reciprocal axes of the conventional cell. Valleys with a barrier of under 15 meV between them count as one. Where two bands cross, the interpolation can make the crossing look like a valley.", "The sums count the calculated bands' states within 1.2 eV of the band edges, with BoltzTraP2's limit on the Fermi function's argument (fd._FD_XMAX) set to 60. For the second set, our script finds the mean squared velocity at each energy in bins of 0.005 meV, on up to eight randomly shifted k-meshes.", "BoltzTraP2 interpolated the bands from 666 k-points that symmetry leaves distinct, and misses further points near the edges by about 1 meV. The crystal's lattice planes lie up to 10.3 Å apart, so each k-point near a band edge was put on a line of 16 across the zone, at right angles to those planes. As a check, the sums were repeated with lines of half as many, and with a Fourier series that is smoother from one line to the next, each time with other random shifts. That changes the given tables of Seebeck coefficients and conductivities by 2% or less, with a coefficient's size taken as at least 86 μV/K and at most 500.", "The highest power factor is sought among the dopings of 10¹⁷ to 10²¹ per cm³ that give the coefficient the carriers' own sign, and leave the Fermi level within 0.5 eV of the gap. At 600 and 900 K it is still rising at one of those limits.", "The remaining notes are on the crystal's structure and ground state.", "Learned potentials relaxed some other structures of this formula and put them higher, and DFT didn't calculate them, so one may still be lower."]}, "run_times": {"this_property": ["r²SCAN single point, 2 runs (12 atoms): 9 s (64 k-points) and 14 s (196 k-points) on 4 vCPUs (AMD EPYC).", "r²SCAN single point with band energies, 4 runs (12 atoms, 64 k-points): from 7 s (bands at 21 k-points) to 15 s (bands at 60 k-points) on 4 vCPUs (AMD EPYC), summing to 40 s.", "r²SCAN+SOC single point with band energies, 5 runs (12 atoms, 64 k-points): from 15 s (bands at 30 k-points) to 1.8 min (bands at 226 k-points) on 16 vCPUs, summing to 3.9 min.", "BoltzTraP2, band interpolation and Boltzmann transport, 3 runs (12 atoms, 4 bands): from 9 s (360 irreducible k-points) to 12 s (666 irreducible k-points) on 4 vCPUs (AMD EPYC), summing to 32 s.", "BoltzTraP2, band interpolation and search for valleys (12 atoms, 4 bands, 219 irreducible k-points): 3 s on 4 vCPUs (AMD EPYC).", "Together these used 69 vCPU-minutes."]}}